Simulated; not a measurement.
{"property": "hyperfine couplings of a paramagnetic defect, as ESR and ENDOR would see them", "host": "silicon", "formula": "Si", "defect": "Al on a site of Si next to B on a site of Si", "symbol": "Al_Si–B_Si", "charge": -1, "spin_S": "1/2", "method": "Every coupling is calculated by DFT, and not measured, in the plane-wave PAW program VASP 6.6.1 (a patched build), with the tensors as in Szász, Hornos, Marsman and Gali (Phys. Rev. B 88, 075202). Each is under its method's name: the screened hybrid HSE06; DD-PBE0, an unscreened hybrid with a share of 1/ε∞ = 0.089 of exact exchange (with ε∞ from HSE06 in our DFT code); the meta-GGA r²SCAN; or the GGA PBEsol. With less exact exchange a trapped carrier tends to spread further. The cell has 216 sites, on r²SCAN's lattice from our DFT code, with the Γ point alone, a cutoff of 400 eV and the PAW files Al_GW, B and Si_GW. The starting structure and the spin came from an earlier search over sites, shapes and spins, in r²SCAN and HSE06 in our DFT code. HSE06 relaxed it at that spin, aiming at forces under 0.05 eV/Å. Each method was then made self-consistent at that one structure and spin, from HSE06's orbitals. To show the one k-point's error, which is probably smaller in the hybrids, PBEsol was also run on a 2×2×2 Monkhorst–Pack mesh. The contact term includes VASP's perturbative term for the core's polarisation at B, which VASP finds with a GGA's potential in every method. It leaves out the frozen core's polarisation at Al and Si. The calculation is scalar-relativistic, with no spin–orbit coupling, and so has no g shift and no orbital term. It has no vibrations either. Nuclear spins, moments and abundances are from EasySpin's table, after Stone (IAEA INDC(NDS)-0658 and 0650).", "lab_check": "For nuclei other than transition-metal guests' own, the method passed its check against 73 measured couplings of 45 centres: HSE06's median error in a coupling's size was 7%, with 65 within 30%. DD-PBE0's was 7%, r²SCAN's 10% and PBEsol's 19%. HSE06's median error in 16 measured quadrupole couplings' sizes was 8%, and 58 of 71 centres had the point group of their source's model. Signs weren't checked, and many of the measured values were read from abstracts or from others' tables. Another 8 measured centres have no finished calculation.", "known_error": "In tests in HSE06 on a few centres, the largest coupling of the atom with the most spin changed by up to 7% in a cell twice as large (5 centres, in SiC, AlN, Si₃N₄ and HfO₂), by up to 3% with a higher cutoff and finer grids (9 centres), and by under 1% when relaxed further (10). In the first two of those tests, weaker couplings changed by up to 11% and 6%. All of those were at the Γ point. For five more centres in smaller cells of InGaZnO₄, In₂O₃ and ZnO, three of them at a mean-value point, the higher cutoff and finer grids changed none by over 4%. In narrower gaps the spin reaches further, and the errors are larger: for Se⁺ in Si, in PBEsol, 512 sites on a mesh changed the nearest Si's coupling by about 20%, and a weaker one by over a factor of two. Each PAW file was tested on a few small radicals or free ions, against all-electron X2C in PySCF in the same functional, with the coupling's operator by our own code. Each isotope below has VASP's error in a for the worst test with s-like spin, and for the worst with pure p or d spin, whose a comes from polarisation alone, where there was such a test. Those errors are percentages of the all-electron HSE06 value, and a positive one lies on the side away from zero. With p or d spin, much of r²SCAN's and PBEsol's difference from HSE06 in a is this error in the core's treatment, so b and the atoms' spins compare the functionals more fairly. The field gradients weren't tested in that way. Quadrupole couplings of B, Zn, Ga, Ge and In may be somewhat off. Searching 61 defects again, with three times the random moves, found a lower state at 7 of their 183 stable charges (4%).", "definitions": "Couplings are for H = S·A·I, with the state's whole spin S, and include the sign of the isotope's magnetic moment. The isotropic part a is the contact term. The axial part b is half of the dipolar principal value of largest size, so an axial tensor has a + 2b along its axis and a − b across it. At g = 2, 28.0 MHz splits a line by 1 mT. Vzz is the electric field gradient's principal value of largest size, and η is |Vxx − Vyy|/|Vzz|. In the methods other than HSE06, b and Vzz are from the principal values whose axes lie nearest to HSE06's. An atom's spin is the net spin, in electrons, of all the space that is nearer to it than to any other atom, so a vacancy's is shared among its neighbours. The parts by angular momentum are those within its PAW sphere, which misses much of a diffuse orbital and can take in some of a neighbour's. Places are in Å from the defect's middle. They and the axes are in the Cartesian frame of the primitive cell below. A small v is a vacancy.", "notes": ["In HSE06 15% of the net spin lies on the half of the cell's atoms that are furthest from the defect and from its main spins, so its couplings probably depend on the cell's size.", "In PBEsol on the mesh a level is partly filled, or a filled one lies above an empty one, so there the state isn't a gapped ground state at this spin.", "The quadrupole coupling of Al may be somewhat too small, through its PAW file."], "structure_in_HSE06": {"in_words": "One B lies on a 4-fold site of Si, with 3 Si at 2.04 Å and 1 Al at 2.28 Å. One Al lies 0.30 Å from a 4-fold site of Si, with 1 B at 2.28 Å and 3 Si at 2.46 Å. Those two atoms are 2.28 Å apart.", "atoms_as_element_x_y_z_spin": ["B -0.66 0.66 0.66 0.25", "Al 0.66 -0.66 -0.66 0.10", "Si -1.75 -0.69 1.75 0.01", "Si -1.74 1.74 -0.70 0.01", "Si 0.70 1.74 1.74 0.01", "Si 2.17 0.56 -2.17 0.02", "Si -0.56 -2.16 -2.17 0.02", "Si 2.17 -2.16 0.57 0.02"]}, "spin_on_all_atoms_by_element": {"HSE06": {"Al": 0.1, "B": 0.25, "Si": 0.64}, "DD-PBE0": {"Al": 0.08, "B": 0.18, "Si": 0.74}, "r²SCAN": {"Al": 0.08, "B": 0.2, "Si": 0.72}, "PBEsol": {"Al": 0.06, "B": 0.13, "Si": 0.81}, "PBEsol on the mesh": {"Al": 0.06, "B": 0.12, "Si": 0.81}}, "isotopes": {"²⁷Al": {"I": "5/2", "γ/2π_MHz/T": 11.103, "Q_barn": 0.1466, "natural_abundance_percent": 100.0, "tests_on_radicals": {"with s-like spin": {"all_electron_a_in_HSE06_MHz": 640, "VASP's_error_percent": {"HSE06": -1, "r²SCAN": -5, "PBEsol": 0}}, "with pure p spin": {"all_electron_a_in_HSE06_MHz": -118, "VASP's_error_percent": {"HSE06": 4, "r²SCAN": 11, "PBEsol": -4}}, "VASP's_error_in_b_in_HSE06_percent": 0}}, "¹¹B": {"I": "3/2", "γ/2π_MHz/T": 13.663, "Q_barn": 0.04059, "natural_abundance_percent": 80.1, "tests_on_radicals": {"with s-like spin": {"all_electron_a_in_HSE06_MHz": 375, "VASP's_error_percent": {"HSE06": 1, "r²SCAN": 2, "PBEsol": 4}}, "with pure p spin": {"all_electron_a_in_HSE06_MHz": -22.0, "VASP's_error_percent": {"HSE06": 99, "r²SCAN": -81, "PBEsol": 5}}, "VASP's_error_in_b_in_HSE06_percent": 2}}, "²⁹Si": {"I": "1/2", "γ/2π_MHz/T": -8.465, "natural_abundance_percent": 4.6832, "tests_on_radicals": {"with s-like spin": {"all_electron_a_in_HSE06_MHz": -416, "VASP's_error_percent": {"HSE06": 1, "r²SCAN": -5, "PBEsol": 2}}, "with pure p spin": {"all_electron_a_in_HSE06_MHz": -145, "VASP's_error_percent": {"HSE06": 3, "r²SCAN": -15, "PBEsol": 8}}, "VASP's_error_in_b_in_HSE06_percent": -1}}}, "about_the_shells": "No symmetry was imposed on the runs. The approximate point group has those of the crystal's operations that keep the nearby atoms within 0.07 Å (0.2 Å in a flexible network, if its bonds match), and the main spins and their couplings within 15%, in HSE06 or on a mesh if one was run. Spins and tensors are averaged over it, since the supercell and its k-point often have less symmetry than the defect. Where they split like nuclei by more than that, the group found is too low. A shell is the nuclei of one element that lie about as far from the defect's middle and whose principal values match within about 5% of the largest, by symmetry or by chance. Its values are their mean, and its place, neighbours and axis are those of one of them. Only the defect's own atoms, those with the most spin and the most strongly coupled are given, and none that lies nearly as close to the defect's image in the next cell. The values are for one frozen structure, whose spin can be gathered on fewer atoms than ESR finds. A real centre that hops or tunnels between like distortions shows their average, and one on another of the host's sites may differ.", "approximate_point_group": "C3v", "shells": [{"nucleus": "²⁷Al", "count": 1, "role": "the defect's own", "place_Å": "0.66 -0.66 -0.66", "from_the_nearest_atom_with_the_most_spin_Å": 2.28, "neighbours": "1 B at 2.28 Å and 3 Si at 2.46 Å", "spin_on_each_atom": {"HSE06": 0.103, "DD-PBE0": 0.078, "r²SCAN": 0.078, "PBEsol": 0.059, "PBEsol on the mesh": 0.064}, "spin_in_its_sphere_in_HSE06": {"s": 0.003, "p": 0.043, "d": 0.004}, "isotropic_a_MHz": {"HSE06": 20.4, "DD-PBE0": 17.2, "r²SCAN": 23.1, "PBEsol": 19.0, "PBEsol on the mesh": 21.1}, "axial_b_MHz": {"HSE06": 17.7, "DD-PBE0": 13.2, "r²SCAN": 13.4, "PBEsol": 9.55, "PBEsol on the mesh": 8.26}, "principal_values_in_HSE06_MHz": [55.8, 2.66, 2.66], "axis_of_b_in_HSE06": "0.58 -0.58 -0.58", "quadrupole_coupling_eQVzz/h_MHz": {"HSE06": 4.17, "PBEsol": 0.64, "PBEsol on the mesh": 0.04}, "η_in_HSE06": 0.0}, {"nucleus": "¹¹B", "count": 1, "role": "the defect's own and the one with the most spin in HSE06", "place_Å": "-0.66 0.66 0.66", "neighbours": "3 Si at 2.04 Å and 1 Al at 2.28 Å", "spin_on_each_atom": {"HSE06": 0.252, "DD-PBE0": 0.185, "r²SCAN": 0.198, "PBEsol": 0.134, "PBEsol on the mesh": 0.123}, "spin_in_its_sphere_in_HSE06": {"s": 0.009, "p": 0.124}, "isotropic_a_MHz": {"HSE06": 17.6, "DD-PBE0": 11.7, "r²SCAN": 28.0, "PBEsol": 9.16, "PBEsol on the mesh": 7.87}, "core's_part_of_a_in_HSE06_MHz": -20.9, "axial_b_MHz": {"HSE06": 15.5, "DD-PBE0": 11.5, "r²SCAN": 12.5, "PBEsol": 8.09, "PBEsol on the mesh": 7.08}, "principal_values_in_HSE06_MHz": [48.5, 2.12, 2.12], "axis_of_b_in_HSE06": "0.58 -0.58 -0.58", "quadrupole_coupling_eQVzz/h_MHz": {"HSE06": 0.95, "DD-PBE0": 0.64, "r²SCAN": 0.63, "PBEsol": 0.44, "PBEsol on the mesh": 0.4}, "η_in_HSE06": 0.0}, {"nucleus": "²⁹Si", "count": 3, "place_Å": "-3.21 3.21 0.51", "from_the_nearest_atom_with_the_most_spin_Å": 3.61, "neighbours": "4 Si at 2.36 to 2.40 Å", "spin_on_each_atom": {"HSE06": 0.046, "DD-PBE0": 0.039, "r²SCAN": 0.04, "PBEsol": 0.032, "PBEsol on the mesh": 0.029}, "spin_in_its_sphere_in_HSE06": {"s": 0.003, "p": 0.02, "d": 0.001}, "isotropic_a_MHz": {"HSE06": -21.7, "DD-PBE0": -16.9, "r²SCAN": -22.6, "PBEsol": -15.1, "PBEsol on the mesh": -12.6}, "axial_b_MHz": {"HSE06": -6.86, "DD-PBE0": -5.77, "r²SCAN": -5.91, "PBEsol": -4.61, "PBEsol on the mesh": -3.95}, "principal_values_in_HSE06_MHz": [-35.5, -15.1, -14.7], "axis_of_b_in_HSE06": "0.59 -0.59 -0.54"}, {"nucleus": "²⁹Si", "count": 3, "caution": "Some of these results are doubtful; see the notes after them.", "place_Å": "0.70 1.74 1.74", "from_the_nearest_atom_with_the_most_spin_Å": 2.04, "neighbours": "1 B at 2.04 Å and 3 Si at 2.39 to 2.40 Å", "spin_on_each_atom": {"HSE06": 0.015, "DD-PBE0": 0.015, "r²SCAN": 0.011, "PBEsol": 0.015, "PBEsol on the mesh": 0.015}, "spin_in_its_sphere_in_HSE06": {"s": -0.001, "p": 0.001, "d": 0.005}, "isotropic_a_MHz": {"HSE06": 12.1, "DD-PBE0": 7.84, "r²SCAN": 8.08, "PBEsol": 4.75, "PBEsol on the mesh": 2.82}, "axial_b_MHz": {"HSE06": -1.69, "DD-PBE0": -1.62, "r²SCAN": -1.52, "PBEsol": -1.48, "PBEsol on the mesh": -1.23}, "principal_values_in_HSE06_MHz": [14.3, 13.3, 8.76], "axis_of_b_in_HSE06": "0.07 0.71 0.71", "notes_on_the_results": {"caution": ["Between the one k-point and the mesh, PBEsol differs by over a third in this shell's largest hyperfine coupling, so every method is rough there."]}}, {"nucleus": "²⁹Si", "count": 3, "place_Å": "3.53 -0.81 -3.53", "from_the_nearest_atom_with_the_most_spin_Å": 6.11, "neighbours": "4 Si at 2.36 to 2.37 Å", "spin_on_each_atom": {"HSE06": 0.017, "DD-PBE0": 0.016, "r²SCAN": 0.017, "PBEsol": 0.015, "PBEsol on the mesh": 0.013}, "spin_in_its_sphere_in_HSE06": {"s": 0.001, "p": 0.008}, "isotropic_a_MHz": {"HSE06": -3.56, "DD-PBE0": -2.56, "r²SCAN": -5.08, "PBEsol": -2.66, "PBEsol on the mesh": -2.88}, "axial_b_MHz": {"HSE06": -2.83, "DD-PBE0": -2.63, "r²SCAN": -2.66, "PBEsol": -2.34, "PBEsol on the mesh": -1.66}, "principal_values_in_HSE06_MHz": [-9.21, -0.78, -0.69], "axis_of_b_in_HSE06": "0.62 -0.49 -0.62"}, {"nucleus": "²⁹Si", "count": 3, "place_Å": "2.17 -2.16 0.57", "from_the_nearest_atom_with_the_most_spin_Å": 3.99, "neighbours": "3 Si at 2.34 to 2.37 Å and 1 Al at 2.46 Å", "spin_on_each_atom": {"HSE06": 0.017, "DD-PBE0": 0.015, "r²SCAN": 0.015, "PBEsol": 0.013, "PBEsol on the mesh": 0.018}, "spin_in_its_sphere_in_HSE06": {"p": 0.007, "d": 0.001}, "isotropic_a_MHz": {"HSE06": -3.14, "DD-PBE0": -2.31, "r²SCAN": -4.61, "PBEsol": -2.61, "PBEsol on the mesh": -3.64}, "axial_b_MHz": {"HSE06": -2.53, "DD-PBE0": -2.18, "r²SCAN": -2.13, "PBEsol": -1.84, "PBEsol on the mesh": -1.77}, "principal_values_in_HSE06_MHz": [-8.19, -0.84, -0.38], "axis_of_b_in_HSE06": "0.70 -0.70 0.08"}, {"nucleus": "²⁹Si", "count": 3, "place_Å": "-4.59 4.59 -0.84", "from_the_nearest_atom_with_the_most_spin_Å": 5.75, "neighbours": "4 Si at 2.36 to 2.37 Å", "spin_on_each_atom": {"HSE06": 0.011, "DD-PBE0": 0.01, "r²SCAN": 0.01, "PBEsol": 0.009, "PBEsol on the mesh": 0.008}, "spin_in_its_sphere_in_HSE06": {"p": 0.004, "d": 0.001}, "isotropic_a_MHz": {"HSE06": -3.15, "DD-PBE0": -2.57, "r²SCAN": -3.77, "PBEsol": -3.06, "PBEsol on the mesh": -2.34}, "axial_b_MHz": {"HSE06": -1.61, "DD-PBE0": -1.45, "r²SCAN": -1.45, "PBEsol": -1.29, "PBEsol on the mesh": -1.02}, "principal_values_in_HSE06_MHz": [-6.37, -1.71, -1.37], "axis_of_b_in_HSE06": "0.69 -0.69 0.22"}, {"nucleus": "²⁹Si", "count": 3, "place_Å": "-3.24 5.96 3.24", "from_the_nearest_atom_with_the_most_spin_Å": 6.44, "neighbours": "4 Si at 2.36 to 2.37 Å", "spin_on_each_atom": {"HSE06": 0.011, "DD-PBE0": 0.011, "r²SCAN": 0.011, "PBEsol": 0.01, "PBEsol on the mesh": 0.01}, "spin_in_its_sphere_in_HSE06": {"p": 0.005}, "isotropic_a_MHz": {"HSE06": -2.46, "DD-PBE0": -1.88, "r²SCAN": -3.7, "PBEsol": -1.95, "PBEsol on the mesh": -2.12}, "axial_b_MHz": {"HSE06": -1.81, "DD-PBE0": -1.85, "r²SCAN": -1.84, "PBEsol": -1.71, "PBEsol on the mesh": -1.3}, "principal_values_in_HSE06_MHz": [-6.07, -0.66, -0.64], "axis_of_b_in_HSE06": "-0.57 0.58 0.57"}], "agreement_between_methods": {"about": "Each is against HSE06. The overlap is 1 − Σ|s − s′|/Σ(|s| + |s′|) over all atoms, and is 1 where their spins are the same. The counts and the mean are over the shells above that have a principal value of 5 MHz or more in HSE06, and the mean is of the changes' sizes, in the principal value whose axis lies nearest to that of HSE06's largest.", "DD-PBE0": {"overlap_of_the_atoms'_spins": 0.87, "shells_with_the_same_sign_of_a": "8 of 8", "same_strongest_shell": true, "mean_change_in_the_largest_principal_value_percent": 20}, "r²SCAN": {"overlap_of_the_atoms'_spins": 0.88, "shells_with_the_same_sign_of_a": "8 of 8", "same_strongest_shell": false, "mean_change_in_the_largest_principal_value_percent": 12}, "PBEsol": {"overlap_of_the_atoms'_spins": 0.77, "shells_with_the_same_sign_of_a": "8 of 8", "same_strongest_shell": true, "mean_change_in_the_largest_principal_value_percent": 29}}, "host_crystal": {"space_group": "Fd-3m", "primitive_cell_Å": ["0.0000 2.7221 -2.7221", "-2.7221 -2.7221 0.0000", "0.0000 2.7221 2.7221"], "supercell_matrix": [[-3, -6, -3], [-3, 0, 3], [-3, 0, -3]], "nearest_image_Å": 16.3}, "run_times": ["a rough start in PBEsol or PBEsol+U, an HSE06 relaxation, and the couplings in HSE06 and then in the three other methods, and in PBEsol on a mesh, in VASP (216 atoms): 5,481 s on 32 vCPUs (AMD EPYC)."]}